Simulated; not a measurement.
{"formula": "PuHBrCl", "space_group": "R3m", "property": "orbital make-up of the electronic states", "method": {"name": "r²SCAN+rVV10, with Löwdin's projections of the states", "program": "our DFT code", "known_error": "In our tests on 61 crystals, our DFT code and VASP agreed within 0.05 eV on a centre and 1 point on a share nine times in ten, but another choice of orbitals often changes a share by 10 to 60% of itself, and typically moves a centre by 0.1 eV, or by 0.3 for an early metal's d and 0.7 for a metal's p."}, "notes": ["Our DFT code projects the states on free atoms' orbitals, made orthogonal by Löwdin's method, and our own script averages over energy, so counts and shares are approximate.", "A shell's centre is the mean energy of the middle 80% of its filled states, over all its element's atoms, and its marks are the means around their 10% and 90% points. Its count includes its share of the bonds, so a formally empty shell has one too.", "Energies are from the valence-band top, and states are counted down to −12 eV, or −17 for Pu 6d, Br 4p and Cl 3p. A shell may have gaps between its marks, so its centre is a mean and needn't be a level. Weight in a distant band can pull a mark far out, and the centre too.", "In reality the 5f states of Pu are much changed by spin–orbit coupling and by correlation, which are left out, so their figures are only a rough guide.", "The shares of the highest filled and the lowest empty state are means over any states that are degenerate with them. Those within 0.3 eV can differ, since a flatter band nearby can outweigh that state.", "The rest of the states lies in shells that aren't named, such as most elements' outer s, or in no orbital, as between the atoms. Most metals' empty p shells aren't projected on, so their neighbours' counts and shares take in part of that weight.", "The d shell of Pu is wide enough to take in part of the neighbours' states, so its weight in the filled states can be too high.", "These states are calculated without spin–orbit coupling, which would split Br 4p.", "The remaining notes are on the crystal's structure and ground state.", "A partly filled 5f shell has several states in r²SCAN, and a calculation can end in one that is up to 0.1 eV per atom above the lowest, with another gap and another ranking of the magnetic orders.", "r²SCAN puts the filled 5f levels of plutonium too high and the empty ones too low, so the real gap may be much wider than r²SCAN's, as it was by 1.5 to 2 eV in our tests of three dioxides.", "With spin–orbit coupling a gap in r²SCAN+rVV10 is usually too narrow, so it needn't be nearer the real one than the gap without.", "r²SCAN+rVV10 can choose the wrong magnetic order, or give one to a crystal that really has none."], "caution": "The crystal's structure or ground state is in some doubt; see the notes after the results.", "structure": {"cell": {"a": 3.905, "c": 20.145}, "sites": [["Pu", "3a", 0, 0, 0], ["H", "3a", 0, 0, 0.3356], ["Br", "3a", 0, 0, 0.7641], ["Cl", "3a", 0, 0, 0.5805]], "relaxed_in": "r²SCAN+rVV10", "starting_structure": "a calculated one from the Alexandria database"}, "values": {"filled_shells": {"Pu 6d": {"electrons_per_atom": 2.0, "centre_eV": null, "lower_mark_eV": null, "upper_mark_eV": -2.6}, "Pu 5f": {"electrons_per_atom": 5.3, "centre_eV": -0.93, "lower_mark_eV": -2.5, "upper_mark_eV": -0.1}, "H 1s": {"electrons_per_atom": 1.0, "centre_eV": -3.61, "lower_mark_eV": -5.7, "upper_mark_eV": -2.6}, "Br 4p": {"electrons_per_atom": 5.2, "centre_eV": -3.43, "lower_mark_eV": -4.8, "upper_mark_eV": -2.6}, "Cl 3p": {"electrons_per_atom": 5.3, "centre_eV": -4.38, "lower_mark_eV": -5.4, "upper_mark_eV": -3.2}}, "shares_within_0.3_eV_of_the_valence_band_top_percent": {"Pu 5f": 93, "Br 4p": 2, "Pu 6d": 2, "Cl 3p": 2, "the rest": 1}, "shares_within_0.3_eV_of_the_conduction_band_bottom_percent": {"Pu 5f": 91, "Pu 6d": 4, "Cl 3p": 2, "Br 4p": 1, "H 1s": 1, "the rest": 1}, "shares_of_the_highest_filled_state_percent": {"Pu 5f": 89, "Pu 6d": 4, "Cl 3p": 3, "Br 4p": 2, "H 1s": 1, "the rest": 1}, "shares_of_the_lowest_empty_state_percent": {"Pu 5f": 96, "Pu 6d": 1, "Cl 3p": 1, "the rest": 1}}, "ground_state": {"method": "r²SCAN+rVV10", "program": "our DFT code", "energy_above_hull_meV_per_atom": 0, "magnetic_order": "antiferromagnetic"}, "notes_on_the_results": {"notes": ["Part of Pu 6d lies far down, among the s bands, which pull its lower mark down to −14.7 eV, and can pull its centre too, which comes out at −5.10 eV, so neither is given as a value.", "The remaining notes are on the crystal's structure and ground state.", "The ground state's moments on plutonium are the spins alone, without the orbital moments that spin–orbit coupling brings. The real moments on plutonium, and their order, may be quite different, or they may vanish.", "In its magnetic order, a distortion shifts atoms by up to 0.02 Å, which is averaged out in the structure that is given."]}, "run_times": {"this_property": ["Our DFT code, r²SCAN+rVV10 single point with density of states (16 atoms, 100 k-points, 567-point k-mesh for the density of states, spin-polarised): 6.5 min on 16 vCPUs (Intel Xeon)."]}}